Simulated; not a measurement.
{"formula": "Tl3InF6", "space_group": "Fm-3m", "property": "dielectric response", "method": {"name": "r²SCAN perturbation theory, at 0 K", "program": "dft", "known_error": "In our tests against measurements, in r²SCAN, electronic permittivities of main-group and closed-shell compounds were typically 4% too high (65 crystals)."}, "notes": ["The indices and the reflectance, at normal incidence, hold well below the gap and above the vibrations, and the polarisability is by Clausius and Mossotti's relation.", "Tensors have x along a and y in the plane of a and b, and a Born tensor is that of the atom at its site's listed position, with a row for each direction of the field. An element's sites are numbered in the structure's order.", "The listed frequencies are harmonic, at Γ and transverse, with each degenerate set given once, and a negative one is imaginary. Stability away from Γ wasn't calculated.", "The values leave out spin–orbit coupling.", "The remaining notes are on the crystal's structure and ground state.", "Without spin–orbit coupling, the gap in r²SCAN of a halide of Tl or Pb is typically about 10% too narrow.", "With spin–orbit coupling a gap in r²SCAN is usually too narrow, so it needn't be nearer the real one than the gap without."], "values": {"static_permittivity": null, "electronic_permittivity": 3.08, "ionic_permittivity": null, "refractive_index": 1.76, "principal_refractive_indices": [1.756, 1.756, 1.756], "birefringence": 0.0, "reflectance_below_the_gap": 0.075, "electronic_polarisability_Å3_per_formula_unit": 19.7, "static_permittivity_tensor": null, "electronic_permittivity_tensor": [[3.08, 0, 0], [0, 3.08, 0], [0, 0, 3.08]], "born_charges_e": [{"site": "Tl1", "mean": 1.7}, {"site": "Tl2", "mean": 1.65}, {"site": "In", "mean": 3.47}, {"site": "F", "mean": -1.41, "tensor": [[-2.07, 0, 0], [0, -1.08, 0], [0, 0, -1.08]]}], "infrared_active_frequencies_cm-1": [-55, 69, 173, 443], "permittivity_that_each_adds": null, "other_optical_frequencies_cm-1": [-103, -33, 50, 151, 398, 515], "highest_polar_longitudinal_frequency_cm-1": 491}, "measured": ["Measured: refractive index 1.746 (cubic, single crystal, at 589 nm)."], "structure": {"cell": {"a": 9.303}, "sites": [["Tl", "4a", 0, 0, 0], ["Tl", "8c", 0.25, 0.25, 0.25], ["In", "4b", 0.5, 0.5, 0.5], ["F", "24e", 0.2776, 0, 0]], "relaxed_in": "r²SCAN", "starting_structure": "a calculated one from the Materials Cloud three-dimensional crystals database, as copied in the data set Massive Atomic Diversity"}, "ground_state": {"method": "r²SCAN", "program": "dft", "energy_above_hull_meV_per_atom": 54, "magnetic_order": "none"}, "notes_on_the_results": {"notes": ["The static permittivity is too unsure to count as a result. A vibration at Γ is imaginary, at 103i cm⁻¹, so in r²SCAN the crystal would distort, unless zero-point motion or heat holds it. The ions' response holds only at a minimum. Moving the atoms along the vibration at 103i cm⁻¹ would lower the space group to I4/m, R-3 or C2/m, or further, depending on how its components are combined. From the electrons and the real vibrations alone, the static permittivity would be 7.66. That leaves out a polar vibration that came out imaginary or at zero, so a real crystal's value may be far higher for a field along that vibration's dipole.", "The lowest optical vibration's kinetic energy is 100% F, and the highest one's 100% F.", "The structure's symmetry forbids piezoelectricity.", "The remaining notes are on the crystal's structure and ground state.", "Another structure of this formula, one from Alexandria in space group P2_1/c, lies 54 meV per atom below the crystal."]}, "run_times": {"this_property": ["r²SCAN DFPT Γ-point phonons, permittivity and Born charges with their ground state (10 atoms, 4×4×4 k-mesh, further k-points of its own for the field's response): 20 s on 16 vCPUs (AMD EPYC)."]}}